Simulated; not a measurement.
{"formula": "VFe2Co", "space_group": "P4/mmm", "property": "optical response and colour of a metal", "method": {"name": "r²SCAN", "program": "dft", "known_error": "In our tests on 21 metals, its reflectance near 633 nm missed the measured one by 4 percentage points in the median, but by 19 to 28 in copper, TiN and AuAl₂, and in an earlier test by 38 in VN."}, "notes": ["The spectrum is that of independent particles, without local fields or spin–orbit coupling. The free electrons' damping isn't calculated, but taken as 0.1 eV. The transitions between bands are smeared by 0.1 eV, and their lifetimes, which would smooth peaks and dips, are left out.", "A reflectance is a flat surface's at normal incidence, and the colour is that of its mirror reflection in daylight. They and ε are means over polarisations. The film is free-standing and has that mean ε, and the sunlight is AM1.5G. The sphere is far smaller than the wavelength, and a value for a range is a mean over photon energy.", "These are the figures of the magnetic order that is given, and can change much with that order. The plasma energy and colour can be far off if the moments are false.", "The lowest plasmon is taken as the first energy at which ε₁ rises through zero with an ε₂ under 2, or under 5 if that zero is sharp. The strongest peak of energy loss can lie far higher. Over 8 eV ε₁ often grazes zero, so the plasmon can be many eV wide, and another zero could have counted. Its energy hasn't been tested against measurement.", "The remaining notes are on the crystal's structure and ground state.", "r²SCAN puts the magnetic metals Cr, Fe and Co too low in energy beside many of their compounds, so one that has been made can seem unstable, most of all where that element is among its competing phases.", "r²SCAN can give a metal moments that are too large, or that the real one lacks, and can choose the wrong order."], "caution": "The crystal's structure or ground state is in some doubt; see the notes after the results.", "structure": {"cell": {"a": 4.049, "c": 2.924}, "sites": [["V", "1a", 0, 0, 0], ["Fe", "2e", 0, 0.5, 0.5], ["Co", "1c", 0.5, 0.5, 0]], "relaxed_in": "r²SCAN", "starting_structure": "a calculated one from the Alexandria database"}, "values": {"unscreened_plasma_energy_of_free_electrons_eV": 4.86, "least_unscreened_plasma_energy_over_polarisations_eV": 4.3, "polarisation_of_plasmon_and_onset": "across c", "lowest_plasmon_eV": 15.73, "interband_onset_eV": null, "reflectance_percent": {"450 nm": 55, "550 nm": 53, "633 nm": 52, "650 nm": 52}, "permittivity_at_633_nm": {"ε1": 9.3, "ε2": 24}, "interband_ε2": {"0.5 eV": 34, "0.75 eV": 38, "1 eV": 32, "1.25 eV": 23, "1.5 eV": 20, "2 eV": 24, "3 eV": 27, "5 eV": 6.7}, "colour_CIELAB": {"L*": 78, "a*": 0, "b*": -2, "C*": 2}, "sunlight_absorbed_by_an_opaque_piece_percent": 43, "daylight_through_a_10_nm_film_percent": 18, "width_of_hyperbolic_range_eV": 0.0, "absorption_of_a_small_sphere_in_water_um2_per_um3": {"400 to 700 nm": 8.8, "700 to 1350 nm": 5.3}, "mean_interband_ε2_from_800_to_2500_nm": 29}, "ground_state": {"method": "r²SCAN", "program": "dft", "energy_above_hull_meV_per_atom": 82, "magnetic_order": "ferrimagnetic"}, "notes_on_the_results": {"notes": ["The free electrons' plasma energy is 4.86 eV (5.1 across c and 4.3 along c). The plasmon is given for light polarised across c, where the crystal conducts best. That polarisation's ε₁ first rises through zero at 1.43 eV, but with an ε₂ of 17 that is too damped to count as a plasmon. The lowest zero that is sharp, or has little loss, is the plasmon at 15.73 eV. By axis, the lowest plasmons are: none under 8 eV (a zero at 1.43 eV is too damped) across c and 6.93 eV (a zero at 0.63 eV is too damped) along c.", "Up to 8 eV, the mean ε₂ of the transitions between bands has local peaks of 43 at 0.8 eV, 29 at 3.2 eV and 6.5 at 7.3 eV. For light polarised across c, the ε₂ of the transitions between bands is already over 1 at 0.3 eV, the lowest energy that is looked at, so no onset is given. A clear window, in which it stays under 1 just above the plasmon, is looked for only where the plasmon lies under 5 eV.", "At 633 nm, depending on the polarisation, it reflects 50% across c and 56% along c, a contrast of 6 points.", "The absorption of a small sphere of it in water has no strong, clear peak between 0.5 and 5 eV, but rises to 61 μm² per μm³ by 5 eV. The sphere's plasmon needs ε₁ near −3.5 and a small ε₂.", "From 0.64 eV to 1.42 eV, ε₁ is negative for one polarisation and positive for another, and that is the widest of several such stretches. But to count as hyperbolic it has to be larger in size than ε₂ in both, and no such range is 0.05 eV wide. Within that stretch it comes nearest at 0.71 eV, where ε is −21 + 46i across c and 13 + 30i along c.", "The remaining notes are on the crystal's structure and ground state.", "The crystal's relaxation moved far from the starting structure."]}, "run_times": {"this_property": ["r²SCAN single point with independent-particle optics (4 atoms, 4,320 k-points, 2,160-point k-mesh for the optics, 72 bands, k·p interpolation between the k-points, spin-polarised): 1.9 min on 4 vCPUs (AMD EPYC)."]}}